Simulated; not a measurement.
{"series": "Capture at the levels of Cu_Ga in β-Ga₂O₃", "what_changes": "the charge", "about": "These values are gathered from the members' own records, and the series may have further members that aren't given here. A pair of members is compared in the methods that have both. The methods disagree on it if two put it in opposite orders, each by more than any stated margin, and it's otherwise too close to tell if one is within that margin. Signs are counted likewise. A percentage is null where the mean size is within the margin. Agreement between methods doesn't show that they're right.", "quantities": [{"quantity": "the level above the valence band, in eV", "methods_and_checks": ["DFT, in supercells of 120 to 224 sites, with the screened hybrid HSE06, r²SCAN with 1/ε∞ of exact exchange (DD-r²SCAN), the middle-range hybrid HISS and plain r²SCAN. Each has its own band edges and its own curves, along the line between the two charges' minima. A small v is a vacancy. HSE06's levels passed their lab check, missing 55 measured ones, mostly in Si, Ge and GaN, by 0.13 eV on average (10% of the gap), while HISS's and r²SCAN's failed it. HSE06's differences within a host missed by 0.14 eV, nearly their own mean size, its only three in oxides were about 0.4 eV too shallow, and no gate oxide or silicon nitride was checked."], "members": [{"member": "(+1/0)", "note": "It lies on site 2 of Ga's 2 kinds (6 O at a mean 2.00 Å in the crystal).", "HSE06": 0.32, "DD-r²SCAN": 0.99}, {"member": "(0/-1)", "note": "It lies on site 2 of Ga's 2 kinds (6 O at a mean 2.00 Å in the crystal).", "HSE06": 2.07, "DD-r²SCAN": 2.66, "HISS": 2.29, "r²SCAN": 1.8}]}, {"quantity": "the mean of the two charges' relaxation energies, in eV", "methods_and_checks": ["DFT, in supercells of 120 to 224 sites, with the screened hybrid HSE06, r²SCAN with 1/ε∞ of exact exchange (DD-r²SCAN), the middle-range hybrid HISS and plain r²SCAN. Each has its own band edges and its own curves, along the line between the two charges' minima. A small v is a vacancy. These missed their lab check: 20 in HSE06, mostly in GaN, were too large by 0.17 eV on average (53% of their mean), as an offset and not a factor, though changes within a host were good to 28%."], "members": [{"member": "(+1/0)", "note": "It lies on site 2 of Ga's 2 kinds (6 O at a mean 2.00 Å in the crystal). HSE06's rests on an extended curve.", "HSE06": 1.04, "DD-r²SCAN": 1.15, "HISS": 1.21}, {"member": "(0/-1)", "note": "It lies on site 2 of Ga's 2 kinds (6 O at a mean 2.00 Å in the crystal).", "HSE06": 0.97, "DD-r²SCAN": 1.07, "HISS": 1.09, "r²SCAN": 0.85}], "agreement": {"margin": 0.03, "all methods": {"on_each_member's_sign": {"agree": 2, "disagree": 0}, "on_each_pair's_order": {"disagree": 0}}, "DD-r²SCAN against HSE06": {"on_each_member's_sign": {"agree": 2, "disagree": 0}, "on_each_pair's_order": {"disagree": 0}, "mean_difference": 0.105, "mean_absolute_difference_as_percent_of_the_mean_size": 10.4, "mean_absolute_difference_in_changes_between_members_as_percent_of_their_mean_size": 14.3}, "HISS against HSE06": {"on_each_member's_sign": {"agree": 2, "disagree": 0}, "on_each_pair's_order": {"disagree": 0}, "mean_difference": 0.145, "mean_absolute_difference_as_percent_of_the_mean_size": 14.4, "mean_absolute_difference_in_changes_between_members_as_percent_of_their_mean_size": 71.4}}}, {"quantity": "the classical barrier to capturing an electron, in eV, where the level is in the gap and the curves give one under 2.5", "methods_and_checks": ["DFT, in supercells of 120 to 224 sites, with the screened hybrid HSE06, r²SCAN with 1/ε∞ of exact exchange (DD-r²SCAN), the middle-range hybrid HISS and plain r²SCAN. Each has its own band edges and its own curves, along the line between the two charges' minima. A small v is a vacancy. These missed their lab check: half of 16 in HSE06 were 0.12 to 2.3 eV where the measured activation energy is under 0.09, so a high one doesn't show that the real capture is slow."], "members": [{"member": "(+1/0)", "note": "It lies on site 2 of Ga's 2 kinds (6 O at a mean 2.00 Å in the crystal). HSE06's, DD-r²SCAN's and HISS's rest on an extended curve."}, {"member": "(0/-1)", "note": "It lies on site 2 of Ga's 2 kinds (6 O at a mean 2.00 Å in the crystal). HSE06's, DD-r²SCAN's, HISS's and r²SCAN's rest on an extended curve.", "r²SCAN": 0.03}]}, {"quantity": "the classical barrier to capturing a hole, in eV, where the level is in the gap and the curves give one under 2.5", "methods_and_checks": ["DFT, in supercells of 120 to 224 sites, with the screened hybrid HSE06, r²SCAN with 1/ε∞ of exact exchange (DD-r²SCAN), the middle-range hybrid HISS and plain r²SCAN. Each has its own band edges and its own curves, along the line between the two charges' minima. A small v is a vacancy. These missed their lab check: half of 16 in HSE06 were 0.12 to 2.3 eV where the measured activation energy is under 0.09, so a high one doesn't show that the real capture is slow."], "members": [{"member": "(+1/0)", "note": "It lies on site 2 of Ga's 2 kinds (6 O at a mean 2.00 Å in the crystal). DD-r²SCAN's rests on an extended curve.", "DD-r²SCAN": 0.0, "HISS": 0.03}, {"member": "(0/-1)", "note": "It lies on site 2 of Ga's 2 kinds (6 O at a mean 2.00 Å in the crystal). r²SCAN's rests on an extended curve."}]}]}